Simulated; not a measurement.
{"formula": "CH5B9Br5Cs", "space_group": "P4/nmm", "property": "dielectric response", "method": {"name": "r²SCAN perturbation theory for the field, and r²SCAN+rVV10 finite displacements for the vibrations, at 0 K", "program": "dft", "known_error": "In our tests against measurements, in r²SCAN, electronic permittivities of main-group and closed-shell compounds were typically 4% too high (65 crystals), and static ones under 20 were 4% off (85, mostly measured at room temperature)."}, "notes": ["Harmonic stretches of bonds to H lie several per cent above the real ones.", "The indices and the reflectance, at normal incidence, hold well below the gap and above the vibrations, and the polarisability is by Clausius and Mossotti's relation. A single permittivity is a mean over directions, and the single index and the reflectance follow from the mean electronic permittivity. The principal indices are listed lowest first, and the birefringence is their spread.", "Tensors have x along a and y in the plane of a and b, and a Born tensor is that of the atom at its site's listed position, with a row for each direction of the field. An element's sites are numbered in the structure's order.", "The listed frequencies are harmonic, at Γ and transverse, with each degenerate set given once. Stability away from Γ wasn't calculated.", "The remaining notes are on the crystal's structure and ground state.", "The gap in r²SCAN+rVV10 is typically 20 to 30% too narrow, by our tests."], "caution": "Some of these results are doubtful; see the notes after them.", "structure": {"origin_choice": 2, "cell": {"a": 8.376, "c": 10.393}, "sites": [["Cs", "2a", 0.75, 0.25, 0], ["B", "2c", 0.25, 0.25, 0.1943], ["B", "8i", 0.25, 0.0943, 0.4428], ["B", "8j", 0.1407, 0.1407, 0.2979], ["C", "2c", 0.25, 0.25, 0.5313], ["H", "2c", 0.25, 0.25, 0.6348], ["H", "8i", 0.25, 0.5356, 0.4875], ["Br", "2c", 0.25, 0.25, 0.0078], ["Br", "8j", 0.0134, 0.0134, 0.773]], "relaxed_in": "r²SCAN+rVV10", "starting_structure": "a measured one from the Crystallography Open Database"}, "values": {"static_permittivity": 3.97, "electronic_permittivity": 2.98, "ionic_permittivity": 0.99, "refractive_index": 1.73, "principal_refractive_indices": [1.723, 1.723, 1.731], "birefringence": 0.009, "reflectance_below_the_gap": 0.071, "electronic_polarisability_Å3_per_formula_unit": 34.6, "static_permittivity_tensor": [[4.14, 0, 0], [0, 4.14, 0], [0, 0, 3.62]], "electronic_permittivity_tensor": [[2.97, 0, 0], [0, 2.97, 0], [0, 0, 3.0]], "born_charges_e": [{"site": "Cs", "mean": 1.3, "tensor": [[1.32, 0, 0], [0, 1.32, 0], [0, 0, 1.26]]}, {"site": "B1", "mean": 0.31, "tensor": [[-0.28, 0, 0], [0, -0.28, 0], [0, 0, 1.48]]}, {"site": "B2", "mean": 0.15, "tensor": [[-0.06, 0, 0], [0, 0.25, -0.27], [0, -0.24, 0.27]]}, {"site": "B3", "mean": 0.33, "tensor": [[0.54, 0.82, 0.45], [0.82, 0.54, 0.45], [0.3, 0.3, -0.09]]}, {"site": "C", "mean": -0.39, "tensor": [[-0.31, 0, 0], [0, -0.31, 0], [0, 0, -0.55]]}, {"site": "H1", "mean": 0.18, "tensor": [[0.24, 0, 0], [0, 0.24, 0], [0, 0, 0.08]]}, {"site": "H2", "mean": -0.14, "tensor": [[-0.06, 0, 0], [0, -0.21, -0.11], [0, -0.09, -0.14]]}, {"site": "Br1", "mean": -0.55, "tensor": [[-0.26, 0, 0], [0, -0.26, 0], [0, 0, -1.14]]}, {"site": "Br2", "mean": -0.56, "tensor": [[-0.68, -0.37, -0.24], [-0.37, -0.68, -0.24], [-0.18, -0.18, -0.33]]}], "infrared_active_frequencies_cm-1": [42, 52, 60, 76, 83, 110, 207, 222, 310, 344, 525, 577, 633, 695, 796, 816, 840, 852, 891, 932, 967, 996, 1092, 1120, 1169, 2693, 2694, 3253], "permittivity_that_each_adds": [0.63, 0.01, 0.19, 0.04, 0.03, 0.0, 0.0, 0.01, 0.01, 0.01, 0.0, 0.0, 0.0, 0.0, 0.0, 0.02, 0.0, 0.0, 0.0, 0.0, 0.0, 0.02, 0.01, 0.01, 0.0, 0.0, 0.0, 0.0], "other_optical_frequencies_cm-1": [18, 35, 39, 39, 50, 55, 56, 76, 79, 79, 82, 83, 86, 108, 201, 202, 202, 224, 243, 268, 309, 343, 489, 490, 522, 580, 604, 605, 627, 640, 649, 650, 654, 666, 669, 694, 793, 800, 802, 809, 813, 815, 845, 848, 870, 887, 889, 893, 893, 922, 922, 927, 967, 997, 1093, 1122, 1168, 2683, 2694, 2695, 2703, 3253], "highest_polar_longitudinal_frequency_cm-1": 3254}, "ground_state": {"method": "r²SCAN+rVV10", "program": "dft", "energy_above_hull_meV_per_atom": 52, "magnetic_order": "none"}, "notes_on_the_results": {"notes": ["Of the 0.99 that the ions add to the mean permittivity, 0.63 comes from the vibration at 42 cm⁻¹ (kinetic energy 68% Cs and 22% Br) and 0.19 from that at 60 cm⁻¹ (79% Cs and 15% Br). The polar vibrations' mean frequency, weighted by what each adds and taken over inverse squares, is 48 cm⁻¹.", "The lowest optical vibration's kinetic energy is 64% Br and 29% Cs, and the highest one's 92% H.", "The lowest frequency is too near zero to tell whether the crystal would distort, since for such a vibration a real one under 20 cm⁻¹ can't be told from an imaginary one.", "The structure's symmetry forbids piezoelectricity."]}, "run_times": {"this_property": ["r²SCAN+rVV10 finite-difference Γ-point phonons with their ground state (42 atoms, 3×3×3 k-mesh): 4.6 min on 16 vCPUs (AMD EPYC).", "r²SCAN DFPT permittivity and Born charges with their ground state (42 atoms, 3×3×3 k-mesh, further k-points of its own for the field's response): 16 s on 16 vCPUs (AMD EPYC).", "Together these used 78 vCPU-minutes."]}}